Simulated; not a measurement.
{"formula": "La3AcO4Cl4", "space_group": "Pmm2", "property": "relaxed structure and formation energy", "method": {"name": "r²SCAN", "program": "dft", "known_error": "On oxides and halides in our tests, it missed measured formation enthalpies by 0.07 eV per atom and volumes by 1% on average."}, "notes": ["A learned potential took the relaxation's first steps, and DFT finished it. No distortion of lower symmetry was looked for, except any that an order of spins or orbitals brings, so the crystal may be unstable against one.", "The values with spin–orbit coupling rest on a further run, with no atom moved. All the others leave it out.", "The hull is built from a list of measured and predicted phases of these elements, in the same method. Most of those were relaxed by a learned potential and then loosely by DFT, which in a few left the potential's cell as it was.", "A label such as La1 counts that element's sites, in the structure's order.", "Our list of phases has no other structure of this formula, so none was compared.", "Actinium has no stable isotope, so this crystal is radioactive.", "The gap in r²SCAN is typically 20 to 30% too narrow, by our tests."], "values": {"formation_energy_eV_per_atom": -3.51, "energy_above_hull_meV_per_atom": 3, "cohesive_energy_eV_per_atom": 6.17, "band_gap_eV": 4.6, "gap_is_direct": false, "least_direct_gap_eV": 4.63, "density_g_per_cm3": 5.84, "volume_Å3_per_atom": 20.14, "magnetic_order": "none", "formation_energy_with_spin_orbit_eV_per_atom": -3.509, "band_gap_with_spin_orbit_eV": 4.57, "least_direct_gap_with_spin_orbit_eV": 4.57, "dimensions_of_bonding": 3, "is_polar": true, "nearest_neighbours_Å": {"La–O": 2.37, "Ac–O": 2.46, "Ac–Cl": 3.18, "La–Cl": 3.2}, "neighbours": {"La1 and La2": "4 O at 2.37 to 2.40 Å and 5 Cl at 3.20 to 3.24 Å [1 more Cl at 3.78 to 3.81 Å]", "Ac": "4 O (2 at 2.46 and 2 at 2.49 Å) and 5 Cl (1 at 3.18 and 4 at 3.23 Å) [1 more Cl at 3.83 Å]", "O1": "4 La (2 at 2.39 and 2 at 2.40 Å)", "O2": "2 La at 2.40 Å and 2 Ac at 2.46 Å", "O3": "3 La (1 at 2.37 and 2 at 2.40 Å) and 1 Ac at 2.49 Å", "Cl1": "5 La at 3.23 Å", "Cl2": "1 Ac at 3.18 Å and 4 La at 3.23 Å", "Cl3": "3 La (1 at 3.20 and 2 at 3.24 Å) and 2 Ac at 3.23 Å"}, "shortest_distances_of_other_pairs_Å": {"La–La": 3.79, "La–Ac": 3.86}, "lowest_mixture_of_other_formulas": [{"formula": "LaOCl", "space_group": "P4/nmm", "share_of_atoms": 0.75, "formation_energy_eV_per_atom": -3.51, "structure_is_from": "the Materials Project"}, {"formula": "AcOCl", "space_group": "P4/nmm", "share_of_atoms": 0.25, "formation_energy_eV_per_atom": -3.519, "structure_is_from": "the Materials Project"}], "energy_above_that_mixture_meV_per_atom": 3}, "structure": {"cell": {"a": 4.156, "b": 8.301, "c": 7.007}, "sites": [["La", "1a", 0, 0, 0], ["La", "2h", 0.5, 0.2485, 0.3427], ["Ac", "1b", 0, 0.5, 0.9859], ["O", "1c", 0.5, 0, 0.1703], ["O", "1d", 0.5, 0.5, 0.1745], ["O", "2g", 0, 0.2453, 0.1723], ["Cl", "1a", 0, 0, 0.5389], ["Cl", "1b", 0, 0.5, 0.5326], ["Cl", "2h", 0.5, 0.2464, 0.7997]], "relaxed_in": "r²SCAN", "before_relaxation": {"source": "a calculated one, made by putting other elements into a structure from the Materials Project or the Crystallography Open Database and relaxing it with the learned potential PET-OMat", "space_group": "Pmm2", "cell": {"a": 4.165, "b": 8.323, "c": 7.052}, "sites": [["La", "1a", 0, 0, 0], ["La", "2h", 0.5, 0.2488, 0.3404], ["Ac", "1b", 0, 0.5, 0.9844], ["O", "1c", 0.5, 0, 0.169], ["O", "1d", 0.5, 0.5, 0.1731], ["O", "2g", 0, 0.2454, 0.1709], ["Cl", "1a", 0, 0, 0.5375], ["Cl", "1b", 0, 0.5, 0.5327], ["Cl", "2h", 0.5, 0.2464, 0.798]]}}, "notes_on_the_results": {"notes": ["Through its 4 O and 5 Cl, La1 shares faces with 2 La and 2 Ac, edges with 8 La, and corners with 4 Ac. Through its 4 O and 5 Cl, La2 shares faces with 4 La, edges with 4 La and 4 Ac, and corners with 4 La. Through its 4 O and 5 Cl, Ac shares faces with 2 La and 2 Ac, edges with 8 La, and corners with 4 La.", "The formation energy is relative to double hcp La, fcc Ac, O₂ molecules and Cl₂ molecules.", "No moments survive from a start with parallel spins.", "The band gap is indirect, from the zone-boundary point k = (0, 0.5, 0.5) to Γ. The least direct gap lies at Γ. Here k is in the reciprocal axes of the conventional cell."]}, "run_times": {"relaxation_and_ground_state": ["r²SCAN single point, 3 runs (12 atoms): from 15 s (45 k-points) to 43 s (168 k-points) on 4 vCPUs, summing to 1.7 min.", "r²SCAN relaxation (12 atoms, 54 k-points, 6 steps): 98 s on 4 vCPUs (Intel Xeon).", "r²SCAN single point with band energies, 3 runs (12 atoms, 54 k-points): from 20 s (bands at 7 k-points) to 39 s (bands at 68 k-points) on 4 vCPUs, summing to 88 s.", "r²SCAN+SOC single point with band energies (12 atoms, 45 k-points, bands at 13 k-points): 34 s on 16 vCPUs (AMD EPYC).", "Together these used 28 vCPU-minutes."]}}